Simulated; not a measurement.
{"formula": "V3O4F2", "space_group": "P-1", "property": "band gap", "method": {"name": "HSE06, without phonons or spin–orbit coupling", "program": "dft", "known_error": "In our tests on seven magnetic oxides of Ti or V, HSE06's gap was 0.9 to 2.2 eV wider than the measured one."}, "notes": ["The least direct gap is taken within one spin.", "HSE06's band edges were sought on its k-mesh, at points where the ground state's bands lie at or near their edges, and where its own levels pointed to a narrower gap. So a place that symmetry doesn't fix is usually taken from those bands, and is only rough.", "HSE06 can hold up moments and open a false gap in a compound that is really a metal, as many with one d electron or a mixed valence are.", "Coordinates of k are in the reciprocal axes of the conventional cell.", "The remaining notes are on the crystal's structure and ground state.", "r²SCAN+U can choose the wrong magnetic order, or give one to a crystal that really has none."], "structure": {"cell": {"a": 5.508, "b": 5.517, "c": 6.975, "alpha": 73.51, "beta": 73.53, "gamma": 75.98}, "sites": [["V", "1a", 0, 0, 0], ["V", "1b", 0, 0, 0.5], ["V", "2i", 0.3295, 0.3288, 0.1703], ["V", "2i", 0.3799, 0.2887, 0.6653], ["O", "2i", 0.1055, 0.104, 0.6996], ["O", "2i", 0.2353, 0.2347, 0.9632], ["O", "2i", 0.3624, 0.9707, 0.3324], ["O", "2i", 0.4313, 0.4378, 0.3716], ["F", "2i", 0.0364, 0.6346, 0.6695], ["F", "2i", 0.3039, 0.6966, 0.0002]], "relaxed_in": "r²SCAN+U (U = 1 eV on V)", "starting_structure": "a calculated one from the Materials Project"}, "values": {"band_gap_eV": 1.74, "gap_type": "indirect", "valence_top_at": "near k = (0.11, 0.55, 0.34)", "conduction_bottom_at": "zone-boundary point k = (0, 0.5, 0)", "least_direct_gap_eV": 1.77, "least_direct_gap_at": "zone-boundary point k = (0, 0.5, 0)", "sizes_of_the_largest_moments_within_atomic_spheres_μB": {"V": 1.53}}, "ground_state": {"method": "r²SCAN+U", "program": "dft", "energy_above_hull_meV_per_atom": 26, "band_gap_eV": 0.43, "magnetic_order": "ferromagnetic"}, "notes_on_the_results": {"notes": ["Both edges belong to the majority spin.", "The remaining notes are on the crystal's structure and ground state.", "Another structure of this formula, one from the Materials Project in space group Pmn2_1, lies 25 meV per atom below the crystal."]}, "run_times": {"this_property": ["HSE06 single point with band energies (18 atoms, 45 k-points, bands at 12 k-points, spin-polarised): 2.4 min on 16 vCPUs (Intel Xeon)."]}}